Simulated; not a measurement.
{"formula": "Cs2NaScCl6", "space_group": "Fm-3m", "property": "relaxed structure and formation energy", "method": {"name": "r²SCAN+rVV10", "program": "dft"}, "notes": ["A learned potential took the relaxation's first steps, and DFT finished it. No distortion of lower symmetry was looked for, except any that an order of spins or orbitals brings, so the crystal may be unstable against one.", "The hull is built from a list of measured and predicted phases of these elements, in the same method. Most of those were relaxed by a learned potential and then loosely by DFT, which in a few left the potential's cell as it was.", "In our tests the cohesive energies of 22 transition metals missed by 0.4 eV per atom on average, and a compound carries its elements' errors in proportion.", "The formation energy is relative to bcc Cs, bcc Na, hcp Sc (ferromagnetic in r²SCAN+rVV10, unlike the real metal; the moments lower that metal by about 40 meV per Sc atom) and Cl₂ molecules.", "Our list of phases has no other structure of this formula, so none was compared.", "The relaxed crystal is itself among the listed phases, one from the Materials Project.", "The gap of a halide in r²SCAN+rVV10 is typically 25 to 35% too narrow, by our tests."], "structure": {"cell": {"a": 10.406}, "sites": [["Cs", "8c", 0.25, 0.25, 0.25], ["Na", "4a", 0, 0, 0], ["Sc", "4b", 0.5, 0.5, 0.5], ["Cl", "24e", 0.2613, 0, 0]], "relaxed_in": "r²SCAN+rVV10", "before_relaxation": {"source": "a calculated one from the Materials Project", "space_group": "Fm-3m", "cell": {"a": 10.665}, "sites": [["Cs", "8c", 0.25, 0.25, 0.25], ["Na", "4a", 0, 0, 0], ["Sc", "4b", 0.5, 0.5, 0.5], ["Cl", "24e", 0.2647, 0, 0]]}}, "values": {"formation_energy_eV_per_atom": -2.479, "energy_above_hull_meV_per_atom": 0, "cohesive_energy_eV_per_atom": 3.96, "band_gap_eV": 4.4, "gap_is_direct": true, "least_direct_gap_eV": 4.4, "density_g_per_cm3": 3.22, "volume_Å3_per_atom": 28.17, "magnetic_order": "none", "dimensions_of_bonding": 3, "is_polar": false, "nearest_neighbours_Å": {"Sc–Cl": 2.48, "Na–Cl": 2.72, "Cs–Cl": 3.68}, "neighbours": {"Cs": "12 Cl at 3.68 Å [CsCl₁₂ cuboctahedron]", "Na": "6 Cl at 2.72 Å [NaCl₆ octahedron]", "Sc": "6 Cl at 2.48 Å [ScCl₆ octahedron]", "Cl": "1 Sc at 2.48 Å, 1 Na at 2.72 Å and 4 Cs at 3.68 Å"}, "lowest_mixture_of_other_formulas": [{"formula": "Cs3Sc2Cl9", "space_group": "R-3c", "share_of_atoms": 0.467, "formation_energy_eV_per_atom": -2.547, "structure_is_from": "the Materials Project"}, {"formula": "Cs3ScCl6", "space_group": "C2/c", "share_of_atoms": 0.333, "formation_energy_eV_per_atom": -2.495, "structure_is_from": "the Materials Project"}, {"formula": "NaCl", "space_group": "Fm-3m", "share_of_atoms": 0.2, "formation_energy_eV_per_atom": -2.147, "structure_is_from": "the Materials Project"}], "energy_above_that_mixture_meV_per_atom": -29}, "notes_on_the_results": {"notes": ["Through its 6 Cl, Na shares corners with 6 Sc. Through its 6 Cl, Sc shares corners with 6 Na. That count leaves out Cs.", "No moments survive from a start with parallel spins.", "The band gap is direct, at Γ. The conduction bands are as low at X, to within 0.01 eV."], "on_the_method": {"known_error": "On compounds with a large volume per atom in our tests, it missed measured formation enthalpies by 0.06 eV per atom and volumes by 1.7% on average. Its competing phases and elements may have used any of our builds. Put on one zero, their energies agreed within 0.13 meV per atom in nine of ten, but about one magnetic run in fifty ended in another state."}}, "run_times": {"relaxation_and_ground_state": ["The learned potential PET-MAD, first guess at the structure, which DFT may not use (10 atoms): 12 s on 4 vCPUs (AMD EPYC).", "r²SCAN+rVV10 single point, 2 runs (10 atoms): 9 s (5×5×5 k-mesh) and 11 s (3×3×3 k-mesh, spin-polarised) on 4 vCPUs (Intel Xeon).", "r²SCAN+rVV10 relaxation (10 atoms, 3×3×3 k-mesh, 5 steps): 17 s on 4 vCPUs (Intel Xeon).", "r²SCAN+rVV10 single point with band energies, 2 runs (10 atoms, 3×3×3 k-mesh): 8 s (bands at 8 k-points) and 11 s (bands at 21 k-points) on 4 vCPUs (Intel Xeon).", "Together these used 4.5 vCPU-minutes."]}}